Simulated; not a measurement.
{"formula": "Ca2PbSe3", "space_group": "Immm", "property": "band gap", "method": {"name": "HSE06, without phonons or spin–orbit coupling, but for the values that name the coupling", "program": "dft", "known_error": "In our tests on 56 compounds of Tl, Pb or Bi, HSE06 without spin–orbit coupling missed the measured gap by 0.5 eV on average, and was usually too wide."}, "notes": ["The change that spin–orbit coupling makes to the gap is from HSE06 made self-consistent with it.", "In our tests on 16 gaps under 4 eV, HSE06 with the coupling was 0.2 eV narrower than measured on average, and it can be 1 eV narrower in an ionic crystal.", "Coordinates of k are in the reciprocal axes of the conventional cell."], "values": {"band_gap_eV": 2.5, "gap_type": "indirect, but nearly direct", "valence_top_at": "zone-boundary point k = (0, 0.5, 0.5)", "conduction_bottom_at": "zone-boundary point k = (0.5, 0.5, 0)", "least_direct_gap_eV": 2.53, "least_direct_gap_at": "zone-boundary point k = (0, 0.5, 0.5)", "band_gap_with_spin_orbit_eV": 2.0, "gap_type_with_spin_orbit": "direct, or nearly so", "least_direct_gap_with_spin_orbit_eV": 2.0}, "structure": {"cell": {"a": 4.227, "b": 6.005, "c": 12.77}, "sites": [["Ca", "4i", 0, 0, 0.3348], ["Pb", "2a", 0, 0, 0], ["Se", "2d", 0.5, 0, 0.5], ["Se", "4j", 0.5, 0, 0.174]], "relaxed_in": "r²SCAN+rVV10", "starting_structure": "a calculated one from the Alexandria database"}, "ground_state": {"method": "r²SCAN+rVV10", "program": "dft", "energy_above_hull_meV_per_atom": 17, "band_gap_eV": 2.27, "band_gap_with_spin_orbit_eV": 1.76, "magnetic_order": "none"}, "run_times": {"this_property": ["HSE06 single point with band energies, 2 runs (6 atoms): 9 s (32 k-points, bands at 1 k-point) and 24 s (72 k-points, bands at 3 k-points) on 16 vCPUs (Intel Xeon).", "HSE06+SOC single point with band energies (6 atoms, 32 k-points, bands at 1 k-point): 43 s on 16 vCPUs (AMD EPYC).", "Together these used 20 vCPU-minutes."]}}